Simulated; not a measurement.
{"series": "The resistance of grain boundaries in CoSi2 (fluorite): symmetric tilt about [001]", "what_changes": "the tilt angle, which is 0° on (100). A member keeps its usual name, which may be another description of the same boundary.", "about": "These values are gathered from the members' own records, and the series may have further members that aren't given here. A pair of members is compared in the methods that have both. The methods disagree on it if two put it in opposite orders, each by more than any stated margin, and it's otherwise too close to tell if one is within that margin. Signs are counted likewise. A percentage is null where the mean size is within the margin. Agreement between methods doesn't show that they're right.", "quantities": [{"quantity": "the specific resistance at 300 K, in fΩ m²", "methods_and_checks": [{"for": ["Σ13 (510)[001] symmetric tilt boundary, at 22.6°", "Σ29 (520)[001] symmetric tilt boundary, at 43.6°", "Σ5 (210)[001] symmetric tilt boundary, at 53.1°", "Σ13 (320)[001] symmetric tilt boundary, at 67.4°", "Σ25 (430)[001] symmetric tilt boundary, at 73.7°"], "about": "Landauer transmission from plane-wave DFT, in r²SCAN, PBEsol and LDA, across one flat, ordered boundary that r²SCAN relaxed from potentials' proposals. The resistance leaves out the perfect crystals' ballistic one. We found no usable measurement of the resistance of a boundary or fault in such a compound. On elemental metals' clean boundaries this method missed its lab check, as in earlier studies, since real polycrystals resisted up to several times as much."}, {"for": ["Σ17 (410)[001] symmetric tilt boundary, at 28.1°", "Σ5 (310)[001] symmetric tilt boundary, at 36.9°"], "about": "Landauer transmission from plane-wave DFT, in r²SCAN, PBEsol and LAK (the meta-GGA of Lebeda, Aschebrock and Kümmel), across one flat, ordered boundary that r²SCAN relaxed from potentials' proposals. The resistance leaves out the perfect crystals' ballistic one. We found no usable measurement of the resistance of a boundary or fault in such a compound. On elemental metals' clean boundaries this method missed its lab check, as in earlier studies, since real polycrystals resisted up to several times as much."}], "members": [{"member": "Σ13 (510)[001] symmetric tilt boundary, at 22.6°", "note": "In PBEsol and LDA: the program warned of lost moment.", "r²SCAN": 1.53, "PBEsol": 1.47, "LDA": 1.45}, {"member": "Σ17 (410)[001] symmetric tilt boundary, at 28.1°", "note": "Few or none of the search's random starts led straight to this form, so a lower one may well exist.", "r²SCAN": 1.75, "PBEsol": 1.68, "LAK": 1.82}, {"member": "Σ5 (310)[001] symmetric tilt boundary, at 36.9°", "note": "Few or none of the search's random starts led straight to this form, so a lower one may well exist.", "r²SCAN": 2.36, "PBEsol": 2.23, "LAK": 2.48}, {"member": "Σ29 (520)[001] symmetric tilt boundary, at 43.6°", "note": "In PBEsol and LDA: the program warned of lost moment.", "r²SCAN": 2.18, "PBEsol": 2.04, "LDA": 2.01}, {"member": "Σ5 (210)[001] symmetric tilt boundary, at 53.1°", "note": "Few or none of the search's random starts led straight to this form, so a lower one may well exist. In PBEsol and LDA: the program warned of lost moment. In PBEsol: the program warned of changed spin.", "r²SCAN": 4.65, "PBEsol": 4.88, "LDA": 4.75}, {"member": "Σ13 (320)[001] symmetric tilt boundary, at 67.4°", "note": "Few or none of the search's random starts led straight to this form, so a lower one may well exist. The bicrystal in which it was searched was distorted even in its grains' middles, so thicker grains may have another form. In PBEsol and LDA: the program warned of lost moment.", "r²SCAN": 1.99, "PBEsol": 2.07, "LDA": 2.06}, {"member": "Σ25 (430)[001] symmetric tilt boundary, at 73.7°", "note": "Few or none of the search's random starts led straight to this form, so a lower one may well exist. The bicrystal in which it was searched was distorted even in its grains' middles, so thicker grains may have another form. In r²SCAN, PBEsol and LDA: the program warned of lost moment.", "r²SCAN": 1.4, "PBEsol": 1.4, "LDA": 1.39}], "agreement": {"margin": 0.02, "all methods": {"on_each_member's_sign": {"agree": 7, "disagree": 0}, "on_each_pair's_order": {"agree": 20, "disagree": 1}}, "PBEsol against r²SCAN": {"on_each_member's_sign": {"agree": 7, "disagree": 0}, "on_each_pair's_order": {"agree": 20, "disagree": 1}, "mean_difference": -0.0129, "mean_absolute_difference_as_percent_of_the_mean_size": 4.5, "mean_absolute_difference_in_changes_between_members_as_percent_of_their_mean_size": 13.5}, "LDA against r²SCAN": {"on_each_member's_sign": {"agree": 5, "disagree": 0}, "on_each_pair's_order": {"agree": 9, "disagree": 1}, "mean_difference": -0.018, "mean_absolute_difference_as_percent_of_the_mean_size": 3.7, "mean_absolute_difference_in_changes_between_members_as_percent_of_their_mean_size": 9.7}, "LAK against r²SCAN": {"on_each_member's_sign": {"agree": 2, "disagree": 0}, "on_each_pair's_order": {"agree": 1, "disagree": 0}, "mean_difference": 0.095, "mean_absolute_difference_as_percent_of_the_mean_size": 4.6, "mean_absolute_difference_in_changes_between_members_as_percent_of_their_mean_size": 8.2}}}]}